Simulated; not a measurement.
{"formula": "Ti2NbPd", "space_group": "P4/mmm", "property": "orbital make-up of the electronic states", "method": {"name": "r²SCAN, with Löwdin's projections of the states", "program": "our DFT code", "known_error": "In our tests on 61 crystals, our DFT code and VASP agreed within 0.05 eV on a centre and 1 point on a share nine times in ten, but another choice of orbitals often changes a share by 10 to 60% of itself, and typically moves a centre by 0.1 eV, or by 0.3 for an early metal's d and 0.7 for a metal's p."}, "notes": ["Our DFT code projects the states on free atoms' orbitals, made orthogonal by Löwdin's method, and our own script averages over energy, so counts and shares are approximate.", "A shell's centre is the mean energy of the middle 80% of its filled states, over all its element's atoms, and its marks are the means around their 10% and 90% points. Its count includes its share of the bonds, so a formally empty shell has one too.", "Energies are from the Fermi level, and states are counted down to −12 eV, or −17 for Ti 3d and Nb 4d. A shell may have gaps between its marks, so its centre is a mean and needn't be a level. Weight in a distant band can pull a mark far out, and the centre too.", "Densities of states are of both spins, and are converged to about 5%, except beside narrow peaks and in dips. Those at the Fermi level are averaged over about 0.1 eV, so beside a steep edge they take in its tail.", "The rest of the states lies in shells that aren't named, such as most elements' outer s, or in no orbital, as between the atoms. Most metals' empty p shells aren't projected on, so their neighbours' counts and shares take in part of that weight."], "structure": {"cell": {"a": 3.19, "c": 6.442}, "sites": [["Ti", "2g", 0, 0, 0.2513], ["Nb", "1c", 0.5, 0.5, 0], ["Pd", "1d", 0.5, 0.5, 0.5]], "relaxed_in": "r²SCAN", "starting_structure": "a calculated one from the Alexandria database"}, "values": {"filled_shells": {"Ti 3d": {"electrons_per_atom": 2.8, "centre_eV": -1.55, "lower_mark_eV": -4.0, "upper_mark_eV": -0.3}, "Nb 4d": {"electrons_per_atom": 4.5, "centre_eV": -1.6, "lower_mark_eV": -3.4, "upper_mark_eV": -0.4}, "Pd 4d": {"electrons_per_atom": 9.2, "centre_eV": -3.91, "lower_mark_eV": -4.7, "upper_mark_eV": -2.4}}, "states_at_the_fermi_level_per_eV_per_atom": 0.78, "mean_states_per_eV_per_atom_in_ranges_from_the_fermi_level": {"−1.5 to 0 eV": 1.09, "−0.3 to 0 eV": 0.96, "0 to 0.3 eV": 0.79, "0 to 1.5 eV": 1.05}, "shares_at_the_fermi_level_percent": {"Ti 3d": 54, "Nb 4d": 25, "Pd 4d": 5, "the rest": 15}, "states_at_the_fermi_level_per_eV_per_atom_of_its_element": {"Ti 3d": 0.85, "Nb 4d": 0.78, "Pd 4d": 0.16}}, "ground_state": {"method": "r²SCAN", "program": "our DFT code", "energy_above_hull_meV_per_atom": 16, "magnetic_order": "none"}, "notes_on_the_results": {"notes": ["Within 1.5 eV of the Fermi level the density of states, per eV and atom and averaged over about 0.1 eV, is highest (1.42) at +0.85 eV. Within 1.5 eV of the Fermi level it is lowest (0.76) at +0.05 eV."]}, "run_times": {"this_property": ["Our DFT code, r²SCAN single point with density of states (4 atoms, 726 k-points, 4,410-point k-mesh for the density of states): 21 s on 4 vCPUs (AMD EPYC)."]}}